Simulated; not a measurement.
{"formula": "ScSe5", "space_group": "Cmcm", "property": "band gap", "method": {"name": "HSE06, without phonons or spin–orbit coupling", "program": "dft", "known_error": "In our tests HSE06 closed several narrow gaps, of up to 0.3 eV, and an optical one of 0.75 eV. A zero can also be false where the real crystal has a lower symmetry."}, "notes": ["The calculation keeps the crystal's symmetry, so it could miss a gap that needs orbitals or charges to order, or atoms to pair."], "values": {"band_gap_eV": 0.0}, "structure": {"cell": {"a": 3.52, "b": 14.296, "c": 12.259}, "sites": [["Sc", "4c", 0, 0.1765, 0.25], ["Se", "4c", 0, 0.82, 0.25], ["Se", "8f", 0, 0.2835, 0.0632], ["Se", "8f", 0, 0.449, 0.6554]], "relaxed_in": "r²SCAN+rVV10", "starting_structure": "a calculated one from the Alexandria database"}, "ground_state": {"method": "r²SCAN+rVV10", "program": "dft", "energy_above_hull_meV_per_atom": 128, "band_gap_eV": 0.0, "magnetic_order": "none"}, "run_times": {"this_property": ["HSE06 single point with band energies (12 atoms, 81 k-points, bands at 11 k-points): 4.3 min on 16 vCPUs (AMD EPYC)."]}}